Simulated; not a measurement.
{"formula": "Y2CoF8", "space_group": "C2/m", "property": "surface energy and band edges", "of": {"face": "(1 1 1)", "termination": "2 F, with F at 0.50 Å beneath it as cut"}, "method": {"name": "r²SCAN+U (U = 2.3 eV on Co) on a slab, with HSE06 for the band edges that are marked so", "program": "dft", "known_error": "Magnets with a gap are untested, and on ten faces of other crystals ionisation energies were on average 0.8 eV too low in r²SCAN and 0.4 eV off in HSE06, and up to 1.7 and 1.1 too low. No slab in those tests had a U."}, "notes": ["The slab was started in the crystal's magnetic order, and no other was tried at the face.", "The band edges are the crystal's own, and leave out the face's states in the gap.", "The moments are sizes, for each element's outermost atoms, however deep those lie. Each is within a sphere whose radius is about 0.4 of its atom's shortest bond, so a change in that bond at the face changes the value by that alone.", "The cut breaks 8.6 Y–F (2.34 to 2.54 Å) and 4.3 Co–F (2.06 Å) bonds per nm², for the two new faces together.", "In the slab's middle, the orbitals that have a U started from the crystal's own filling. Near its faces they went on from a thinner slab's, which had started from that too. The free atoms were slightly shaken. The outer ions' other fillings weren't searched, and one may lie lower.", "The slab is bare and stoichiometric. A learned potential (PET-OMat) chose its cut and starting positions, from which r²SCAN+U relaxed it, with its middle held. A reconstruction may have been missed.", "The remaining notes are on the crystal's structure and ground state.", "In our tests on five chlorides and bromides, the gap in r²SCAN with a U was up to 1.5 eV too narrow. We have tested no fluoride, whose gap may be several eV too narrow.", "r²SCAN+U can choose the wrong magnetic order, or give one to a crystal that really has none."], "caution": "Some of these results are doubtful; see the notes after them.", "structure": {"cell": {"a": 9.498, "b": 7.041, "c": 4.569, "beta": 108.36}, "sites": [["Y", "4i", 0.3248, 0, 0.6161], ["Co", "2a", 0, 0, 0], ["F", "4i", 0.1326, 0, 0.7529], ["F", "4i", 0.4213, 0, 0.2024], ["F", "8j", 0.1504, 0.1927, 0.2656]], "relaxed_in": "r²SCAN+U (U = 2.3 eV on Co)", "starting_structure": "a calculated one from the Alexandria database", "slab": {"atoms": 66, "thickness_A": 18.8, "surface_cell": {"a": 5.91, "b": 8.34, "gamma": 110.2}}}, "values": {"surface_energy_J_per_m2": 0.4, "ionisation_energy_eV": 6.97, "electron_affinity_eV": 3.13, "ionisation_energy_hse06_eV": 7.48, "electron_affinity_hse06_eV": 2.48, "gap_at_face_eV": 3.7, "empty_surface_states_below_conduction_bottom_eV": 0.13, "tensile_surface_stress_averaged_over_directions_N_per_m": 1.4, "outer_atoms_move_out_from_slab_middle_A": {"F": {"least": -0.22, "greatest": -0.11}}, "moment_within_spheres_of_topmost_atoms_μB": {"Co": 2.6}, "their_moment_within_spheres_in_the_crystal_μB": {"Co": 2.6}}, "ground_state": {"method": "r²SCAN+U", "program": "dft", "energy_above_hull_meV_per_atom": 52, "magnetic_order": "ferromagnetic", "kind_of_order_is_decided_in_this_method": false}, "notes_on_the_results": {"notes": ["In HSE06 the crystal and the slab may have their open shells in different states, so its band edges are less sure.", "The remaining notes are on the crystal's structure and ground state.", "The magnetic order is undecided, since the lowest states are too close to rank with confidence.", "The gap depends on the order: in r²SCAN+U and on the same k-points, another state, with opposed spins and no net moment, has a gap that is 0.06 eV wider."]}, "run_times": {"this_property": ["The learned potential PET-OMat, first guess at the structure, which DFT may not use (11 atoms): 8 s on 4 vCPUs (Intel Xeon).", "The learned potential PET-OMat, screening and relaxations of candidate slabs, 3 runs (at most 96 atoms): from 64 s (1 face) to 8.5 min (14 faces) on 16 vCPUs, summing to 11 min.", "r²SCAN+U relaxation in a fixed cell, 12 runs (spin-polarised): from 21 s (11 atoms, 96 k-points, 5 steps) to 8.8 min (110 atoms, 6 k-points, cell with vacuum, 7 steps) on 16 vCPUs, summing to 30 min.", "r²SCAN+U single point, 3 runs (11 atoms, spin-polarised): from 15 s (96 k-points) to 40 s (112 k-points) on 4 vCPUs, summing to 72 s.", "r²SCAN+U single point, 14 runs (spin-polarised): from 11 s (33 atoms, 6 k-points, cell with vacuum) to 3.6 min (55 atoms, 16 k-points, cell with vacuum) on 16 vCPUs, summing to 16 min.", "r²SCAN+U single point with band energies, 4 runs (spin-polarised, cell with vacuum): from 2.2 min (55 atoms, 16 k-points, bands at 29 k-points) to 7.5 min (110 atoms, 8 k-points, bands at 22 k-points) on 16 vCPUs (AMD EPYC), summing to 15 min.", "r²SCAN+U single point with band energies, 2 runs (11 atoms, bands at 1 k-point, spin-polarised): 9 s (60 k-points) and 16 s (36 k-points) on 4 vCPUs (Intel Xeon).", "HSE06 single point with band energies (11 atoms, 36 k-points, bands at 2 k-points, spin-polarised): 17 s on 16 vCPUs (AMD EPYC).", "HSE06 single point, 3 runs (spin-polarised, cell with vacuum): from 42 min (33 atoms, 9 k-points) to 55 min (44 atoms, 6 k-points) on 16 vCPUs (AMD EPYC), summing to 2.4 h.", "HSE06 single point (66 atoms, 6 k-points, spin-polarised, cell with vacuum): 3.2 h on 32 vCPUs (Intel Xeon).", "Together these used 160 vCPU-hours.", "These runs were for 4 cuts of its faces together."]}}